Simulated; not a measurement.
{"material": "amorphous Sn₄₃Ga₃₇Al₁₃Zn₇ oxide", "nominal_atomic_percent": {"Al": 4.85, "Ga": 13.81, "O": 62.69, "Sn": 16.04, "Zn": 2.61}, "how_its_cells_were_made": "The learned potential PET-MAD-S 1.6 cooled 6 melts of about 100 atoms (starting temperature 3300 to 3600 K) at 72 to 80 K/ps, with its pressure corrected to DFT's, to 45% of their starting temperature, and then to 300 K in a few ps. VASP, in r²SCAN+rVV10 without spin, then relaxed each glass's atoms and volume at 0 K. Springs kept the hot anions from pairing. So fast a quench leaves more disorder than a real glass has, and the composition may really crystallise or unmix.", "cell": "Number 6 of 6. One cell's values scatter about the glass's.", "atoms_in_the_cell": {"Al": 5, "Ga": 15, "O": 65, "Sn": 16, "Zn": 3}, "structure": {"method": "A learned potential's quench, last relaxed in r²SCAN+rVV10 by our DFT code.", "cubic_cell_side_angstrom": 10.738, "positions_angstrom": {"Al": [[6.94, 3.67, 1.05], [3.28, 6.89, 9.42], [5.35, 3.3, 7.42], [9.67, 3.65, 3.35], [4.66, 1.82, 4.73]], "Ga": [[9.39, 6.82, 9.09], [6.33, 6.89, 9.23], [3.81, 6.31, 4.47], [3.5, 9.35, 5.78], [5.18, 9.83, 2.93], [7.87, 4.28, 7.79], [1.02, 7.7, 7.23], [7.84, 1.64, 9.17], [4.35, 4.38, 10.06], [8.46, 10.61, 6.37], [10.1, 1.18, 4.11], [0.92, 10.49, 6.41], [2.17, 5.22, 6.71], [1.08, 8.2, 3.98], [9.57, 6.1, 2.22]], "O": [[8.09, 7.23, 2.31], [9.34, 9.53, 1.74], [4.79, 5.99, 8.99], [9.74, 5.36, 3.89], [10.44, 5.56, 9.79], [6.37, 4.43, 6.55], [2.85, 5.43, 10.54], [3.89, 3.53, 8.41], [9.27, 2.9, 8.47], [8.18, 3.3, 4.38], [6.77, 7.74, 0.08], [0.24, 3.03, 4.54], [7.36, 4.8, 2.36], [1.43, 9.24, 8.22], [0.77, 0.12, 4.5], [3.58, 9.64, 3.97], [2.73, 0.23, 6.4], [5.69, 3.05, 4.09], [5.35, 5.83, 3.62], [9.99, 7.99, 4.25], [3.26, 4.76, 5.3], [0.38, 6.94, 1.64], [0.83, 1.29, 7.73], [4.56, 2.07, 6.47], [6.88, 9.99, 2.0], [3.93, 10.62, 1.63], [1.61, 3.52, 7.03], [7.81, 5.82, 8.84], [6.16, 8.42, 3.8], [9.33, 4.61, 6.63], [5.19, 9.79, 6.43], [3.94, 2.76, 0.29], [8.86, 0.32, 10.0], [6.59, 8.21, 7.96], [0.87, 6.24, 5.85], [9.36, 1.5, 5.89], [1.36, 9.26, 2.47], [0.96, 10.41, 10.57], [9.49, 8.37, 10.12], [5.71, 0.56, 4.04], [7.25, 0.44, 7.69], [2.38, 6.93, 3.51], [10.02, 10.0, 7.11], [7.53, 6.43, 5.34], [2.26, 4.48, 2.32], [4.29, 7.48, 5.82], [6.4, 2.11, 1.6], [6.62, 2.98, 8.59], [10.02, 4.35, 1.65], [4.34, 7.19, 1.47], [3.76, 0.54, 9.0], [3.11, 1.88, 3.98], [9.28, 2.0, 2.66], [2.13, 7.9, 10.66], [2.29, 6.54, 7.99], [1.29, 1.55, 2.02], [8.44, 0.13, 4.15], [5.83, 4.86, 0.38], [8.16, 3.05, 10.69], [1.66, 8.71, 5.71], [9.92, 7.34, 7.41], [0.97, 2.91, 10.19], [4.15, 8.59, 9.15], [6.23, 10.7, 10.14], [7.97, 8.97, 5.62]], "Sn": [[9.59, 6.4, 5.6], [0.24, 8.8, 0.83], [2.63, 9.74, 9.74], [6.26, 8.04, 5.87], [5.6, 10.02, 8.36], [8.21, 8.97, 3.46], [10.46, 2.89, 6.74], [2.46, 6.42, 1.54], [6.17, 6.5, 1.78], [9.97, 3.78, 10.4], [2.35, 0.24, 3.02], [2.12, 2.99, 1.01], [7.28, 1.67, 3.34], [7.85, 9.58, 0.27], [2.82, 1.86, 7.66], [6.75, 4.68, 4.52]], "Zn": [[10.44, 10.54, 8.95], [2.11, 3.57, 4.13], [5.02, 1.11, 0.6]]}}, "density": {"method": "The volume that VASP's r²SCAN+rVV10 gave after the learned potential's quench.", "known_error": "It was 4% from the measured density (root mean square) in 45 oxide glasses and dense films.", "g_per_cm3": 5.79}, "thermal_conductivity": {"method": "Calculated by the harmonic theory of Allen and Feldman, in r²SCAN+rVV10 without spin, by our plane-wave PAW DFT code. That relaxed the cell's atoms again at its volume, to 0.003 eV/Å, and found its force constants by perturbation theory, at 500 eV and Γ. They were interpolated to 4×4×4 wavevectors, with the long-ranged forces of the Born charges. A mode's diffusivity sums its couplings to the others by the heat flux, and we gave that sum's delta function a Gaussian's standard deviation of 1.1 meV, which is four spacings of the lower half of the modes. The modes have Bose–Einstein statistics, and the structure is frozen at every temperature. Anharmonicity, the long free paths of sound waves, any electrons' heat and a film's interfaces are left out.", "known_error": "It usually reads low, and it failed its check on films. For about 55 bulk oxide glasses at room temperature, it gave a median 0.8 of the measured value, and 0.65 to 1.1 for eight in ten. About a quarter of those were measured as diffusivities, which we multiplied by our own heat capacities. For 19 oxide and nitride films the median was 0.8 too, but that range was 0.5 to 1.6, and it predicted the changes between one laboratory's films no better than assuming none. In–Zn and In–Ga–Zn oxides read 0.45 to 0.75, and no oxide of Hf or Zr could be checked. Other temperatures are nearly unchecked, and the cold values can be much lower still, as Si₃N₄'s was at 100 K.", "at_300_k_w_per_m_k": 0.856, "along_x_y_and_z_at_300_k_w_per_m_k": [0.911, 0.868, 0.788], "by_temperature_w_per_m_k": {"100 K": 0.45, "150 K": 0.611, "200 K": 0.722, "250 K": 0.8, "300 K": 0.856, "400 K": 0.925, "500 K": 0.963, "600 K": 0.986}}, "dielectric_response": {"method": "Perturbation theory in r²SCAN+rVV10 by our DFT code, on a shifted 2×2×2 mesh, with the ions' part from the harmonic modes at Γ. One soft mode can dominate that part in a cell.", "known_error": "These weren't themselves checked against measurements. In 356 oxide cells both constants were a median 2% above those of a method in VASP, whose static constant erred by about 25% against measured oxides. That one was 1.6 to 1.8 times too high for five of nine films with much La or Zr, and only 0.4 to 0.6 of the four highest measured constants, those of Nb₂O₅, SrTa₂O₆, LaLuO₃ and a bismuth borate.", "electronic_dielectric_constant": 3.9, "static_dielectric_constant": 12.5, "mean_born_charges_e": {"Al": 2.83, "Ga": 3.03, "O": -2.01, "Sn": 4.03, "Zn": 2.26}}, "run_times": ["r²SCAN+rVV10 relaxation, perturbation theory with a field and Allen–Feldman sums in our DFT code (104 atoms): 602 s on 16 vCPUs (AMD EPYC)."]}